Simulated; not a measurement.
{"formula": "Ce4B4I5", "space_group": "C2/m", "property": "altermagnetism and spin splitting", "method": {"name": "r²SCAN+rVV10", "program": "dft", "known_error": "Its classing of a given order agreed with a second analysis for all 137 antiferromagnets in our tests, so it is as sure as the calculated order and structure."}, "notes": ["These values belong to the calculated collinear order, which may well not be the real one, and another order would have others.", "The values leave out spin–orbit coupling.", "The remaining notes are on the crystal's structure and ground state.", "r²SCAN leaves the 4f electron of trivalent Ce at the Fermi level, which can make an insulator a metal. A partly filled 4f shell has several states in r²SCAN, and a calculation can end in one that is up to 0.1 eV per atom above the lowest.", "Beside the open 4f shell of trivalent Ce, Eu or Yb, the gap in r²SCAN+rVV10 usually opens at the 4f levels, and was 4 to 8 times too narrow in our tests on five oxides.", "r²SCAN+rVV10 can choose the wrong magnetic order, or give one to a crystal that really has none."], "caution": "The crystal's structure or ground state is in some doubt; see the notes after the results.", "structure": {"cell": {"a": 19.038, "b": 4.319, "c": 10.141, "beta": 107.97}, "sites": [["Ce", "4i", 0.1363, 0, 0.0678], ["Ce", "4i", 0.4906, 0, 0.7478], ["B", "4g", 0, 0.3149, 0], ["B", "4i", 0.003, 0, 0.0977], ["I", "2c", 0, 0, 0.5], ["I", "4i", 0.3132, 0, 0.678], ["I", "4i", 0.3288, 0, 0.1519]], "relaxed_in": "r²SCAN+rVV10", "starting_structure": "a guess, made by putting other elements into another crystal's structure, and relaxing or resizing it with learned potentials"}, "values": {"is_altermagnet": false, "largest_spin_moment_within_a_sphere_μB": 0.99}, "ground_state": {"method": "r²SCAN+rVV10", "program": "dft", "energy_above_hull_meV_per_atom": 0, "magnetic_order": "antiferromagnetic", "kind_of_order_is_decided_in_this_method": false}, "notes_on_the_results": {"notes": ["In the calculated order, spins are opposed in half of the Ce1–Ce2 pairs at 4.10 Å and in half at 4.16 Å. An element's sites are numbered as they come in the structure. The real crystal's pattern can be another.", "It isn't an altermagnet, since a translation takes one spin's atoms to the other's, which makes the two spins' bands the same at every k-point. None of the orders that were searched is one.", "The remaining notes are on the crystal's structure and ground state.", "The magnetic order is undecided, since the lowest states are too close to rank with confidence.", "The gap depends on the order: in r²SCAN+rVV10 and on the same k-points, another state, with a net moment of 2.0 μB per formula unit, has a gap that is 0.13 eV narrower.", "The ground state's band edges weren't searched for again with spin–orbit coupling, so its gap with that may be too wide."]}}